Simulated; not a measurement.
{"material": "amorphous Si₀.₆Al₀.₄O₁.₈ on 4H-SiC", "family": "amorphous insulators on GaN and silicon carbide", "design": {"channel": "4H-SiC", "host": "Si", "guest": "Al", "share": 0.4, "nitrogen": 0}, "what": "one cell of amorphous Si₀.₆Al₀.₄O₁.₈", "formula": "Al16O72Si24", "method": "Quenched from the melt with the learned potential PET-MAD, which also gave the vibrations, and relaxed with its cell in r²SCAN (our DFT code). The gap with vibrations is from one snapshot, so its difference from the gap at rest is noisy. A gap is at Γ. It passes over one filled level for every 20 anions, and up to as many empty ones that are spread over fewer than ten atoms. The optical permittivity is from r²SCAN in VASP.", "check_against_measurements": {"summary": "Barriers for holes were compared with 18 photoemission values from three groups, mostly of simple oxides on GaN. A change of insulator within one group's values was 0.63 eV off, against 1.03 eV for predicting no change, but among the metal oxides alone it was hardly better than predicting no change. Barriers for electrons failed the same check (1.6 eV off, no better than no change), and oxynitrides, the interface's own dipole and the other properties are unchecked.", "properties": {"barrier for holes": {"bar": "missed, with an error in a change of 0.63 eV, where 0.5 was allowed and predicting no change gives 1.03", "least_change_taken_as_resolved": "0.65 eV"}}, "failed": {"barrier for electrons": "an error in a change of 1.63 eV, against a bar of 0.50 and 1.60 for predicting no change"}}, "known_limit": "Against 12 measured cases on GaN and SiC, ten of this method's conduction edges were within about 0.8 eV, as often high as low. MgO's was about 3 eV too low, and that of an oxide of Al and Ti 1.5 eV too high. So a change in the barrier for electrons between insulators was no better than predicting none.", "caveats": ["By our own rule, a cell is partly crystallised if its cations' strongest Bragg peak is over half a perfect crystal's. Glassy ones have 0.15 to 0.4 of it, and some lie between.", "The hybrid's gaps of these glasses can miss those of real films by about 2 eV either way. Silica's is 9.9 eV against a measured 8.9 (Afanas'ev and Stesmans, 2000), and MgO's barriers on GaN are 2.3 eV for holes and 0.1 for electrons, against a measured 1.2 and 2.8 (Supardan and colleagues, 2019)."], "quench_ps": 13.8, "partly_crystallised": false, "density_g_cm3": 2.303, "optical_permittivity_zz": 2.223, "gap_ev": {"r2scan": 5.161, "hse06": 6.269, "dielectric_dependent_pbe0": 9.076, "dielectric_dependent_pbe0_with_vibrations": 8.695}, "cations": {"Al": {"anions_around": 4.312, "median_bond_angstrom": 1.779}, "Si": {"anions_around": 4.0, "median_bond_angstrom": 1.62}}, "largest_force_left_ev_angstrom": 0.055, "structure_from_learned_potential": {"lattice_angstrom": [[11.763, 0.0, 0.0], [0.0, 11.763, 0.0], [0.0, 0.0, 11.763]], "sites_fractional": [["Si", 0.7951, 0.7563, 0.2103], ["Al", 0.8097, 0.4915, 0.139], ["O", 0.8175, 0.8247, 0.0894], ["Si", 0.6033, 0.9431, 0.7117], ["O", 0.068, 0.4116, 0.3944], ["O", 0.6942, 0.6782, 0.6373], ["Si", 0.1356, 0.3408, 0.4969], ["Si", 0.6585, 0.9832, 0.479], ["Si", 0.1717, 0.2028, 0.9015], ["O", 0.3564, 0.4825, 0.7137], ["Si", 0.0832, 0.5689, 0.1263], ["O", 0.8206, 0.1697, 0.2721], ["O", 0.3713, 0.8994, 0.9223], ["O", 0.7654, 0.2821, 0.6458], ["O", 0.4458, 0.2627, 0.0354], ["O", 0.0764, 0.6996, 0.1664], ["O", 0.6309, 0.2871, 0.2295], ["O", 0.1686, 0.0717, 0.5357], ["O", 0.4646, 0.7563, 0.3311], ["Si", 0.4002, 0.679, 0.4297], ["O", 0.7626, 0.7765, 0.8585], ["O", 0.1348, 0.9207, 0.9258], ["O", 0.554, 0.2771, 0.6823], ["Si", 0.2591, 0.7696, 0.6245], ["O", 0.9955, 0.0629, 0.3496], ["Si", 0.5918, 0.591, 0.6071], ["O", 0.1074, 0.8623, 0.3306], ["O", 0.7344, 0.4333, 0.0282], ["O", 0.0401, 0.0294, 0.7227], ["O", 0.1216, 0.5501, 0.9974], ["O", 0.7252, 0.9805, 0.7555], ["Si", 0.5527, 0.8532, 0.2924], ["Si", 0.7593, 0.2093, 0.5313], ["Al", 0.8313, 0.8927, 0.8035], ["O", 0.3228, 0.4798, 0.9406], ["O", 0.4211, 0.1639, 0.2515], ["Si", 0.4662, 0.1723, 0.697], ["Si", 0.6601, 0.3626, 0.6837], ["O", 0.7629, 0.6359, 0.1455], ["Al", 0.2934, 0.142, 0.4759], ["Al", 0.8345, 0.9761, 0.058], ["Si", 0.9487, 0.1359, 0.2317], ["O", 0.6978, 0.4169, 0.805], ["O", 0.0759, 0.6467, 0.3834], ["O", 0.9613, 0.4992, 0.1406], ["O", 0.6956, 0.0188, 0.0824], ["Al", 0.4224, 0.4141, 0.0326], ["O", 0.741, 0.298, 0.4294], ["O", 0.1484, 0.8505, 0.6184], ["Si", 0.4174, 0.1556, 0.9535], ["Al", 0.0106, 0.3912, 0.2522], ["O", 0.5007, 0.9326, 0.187], ["O", 0.385, 0.1627, 0.589], ["O", 0.5403, 0.5968, 0.7387], ["Al", 0.2564, 0.9574, 0.9951], ["Al", 0.0318, 0.0113, 0.885], ["O", 0.5665, 0.9557, 0.3828], ["Al", 0.113, 0.1495, 0.6543], ["Si", 0.2295, 0.5119, 0.6784], ["O", 0.1885, 0.4568, 0.5572], ["Al", 0.4864, 0.2813, 0.1972], ["O", 0.5509, 0.8298, 0.7834], ["O", 0.0615, 0.2701, 0.5847], ["O", 0.1476, 0.4886, 0.2204], ["O", 0.2357, 0.2719, 0.4356], ["O", 0.0222, 0.2487, 0.2156], ["O", 0.5958, 0.8304, 0.019], ["O", 0.0537, 0.1467, 0.934], ["O", 0.5234, 0.4608, 0.9292], ["O", 0.2785, 0.123, 0.9633], ["Si", 0.4115, 0.8073, 0.834], ["Al", 0.6532, 0.6992, 0.7812], ["O", 0.314, 0.5852, 0.3818], ["O", 0.6782, 0.801, 0.2673], ["O", 0.5161, 0.0455, 0.7192], ["O", 0.4214, 0.2002, 0.8253], ["O", 0.6705, 0.6158, 0.9198], ["Si", 0.03, 0.9093, 0.6479], ["O", 0.4978, 0.0539, 0.9977], ["Al", 0.1384, 0.9827, 0.4098], ["Al", 0.1741, 0.5378, 0.3688], ["O", 0.6579, 0.1145, 0.5208], ["Al", 0.3561, 0.0355, 0.2363], ["O", 0.9355, 0.8411, 0.7136], ["Al", 0.4267, 0.5452, 0.8299], ["O", 0.4045, 0.6821, 0.8826], ["O", 0.6201, 0.9014, 0.5813], ["O", 0.3444, 0.823, 0.7152], ["O", 0.5024, 0.6262, 0.5086], ["Si", 0.0452, 0.747, 0.2971], ["O", 0.8916, 0.9685, 0.9181], ["O", 0.8769, 0.1371, 0.5247], ["Si", 0.7485, 0.2864, 0.2927], ["O", 0.325, 0.7699, 0.5037], ["O", 0.8323, 0.3933, 0.2536], ["O", 0.4395, 0.4203, 0.1753], ["O", 0.9393, 0.0433, 0.1346], ["Si", 0.9035, 0.0257, 0.4515], ["O", 0.9036, 0.7611, 0.2916], ["O", 0.1927, 0.2004, 0.7672], ["Al", 0.7146, 0.7425, 0.9982], ["O", 0.2725, 0.9742, 0.1376], ["O", 0.1723, 0.3287, 0.9584], ["Si", 0.6613, 0.4766, 0.9229], ["O", 0.7864, 0.9599, 0.4262], ["O", 0.9911, 0.9418, 0.5167], ["O", 0.6352, 0.4611, 0.5905], ["Si", 0.5743, 0.9586, 0.0643], ["O", 0.2805, 0.0307, 0.3686], ["O", 0.1494, 0.4773, 0.7875], ["Si", 0.1876, 0.459, 0.9178], ["O", 0.2127, 0.6466, 0.6585]]}, "structure_after_r2scan": {"lattice_angstrom": [[11.808, 0.012, -0.254], [0.012, 11.714, -0.026], [-0.254, -0.026, 11.772]], "sites_fractional": [["Si", 0.7947, 0.7535, 0.2127], ["Al", 0.8099, 0.489, 0.1364], ["O", 0.8216, 0.8228, 0.0948], ["Si", 0.6121, 0.9403, 0.7048], ["O", 0.0542, 0.4111, 0.4007], ["O", 0.6947, 0.6787, 0.6398], ["Si", 0.1211, 0.3474, 0.5081], ["Si", 0.6487, 0.9846, 0.4698], ["Si", 0.1766, 0.2036, 0.9018], ["O", 0.3508, 0.4803, 0.713], ["Si", 0.0829, 0.5638, 0.1338], ["O", 0.8158, 0.1691, 0.268], ["O", 0.3806, 0.9001, 0.9229], ["O", 0.7583, 0.2765, 0.6466], ["O", 0.4495, 0.2656, 0.0349], ["O", 0.0735, 0.6946, 0.1754], ["O", 0.6264, 0.2878, 0.233], ["O", 0.1545, 0.0776, 0.5418], ["O", 0.4609, 0.7546, 0.3244], ["Si", 0.3998, 0.6817, 0.4254], ["O", 0.7751, 0.7641, 0.8606], ["O", 0.1441, 0.921, 0.9226], ["O", 0.5459, 0.2823, 0.6773], ["Si", 0.2662, 0.7789, 0.6195], ["O", 0.9846, 0.0597, 0.3565], ["Si", 0.5932, 0.5911, 0.6045], ["O", 0.1027, 0.8632, 0.3357], ["O", 0.7328, 0.4266, 0.0269], ["O", 0.037, 0.0284, 0.725], ["O", 0.126, 0.5469, 0.0077], ["O", 0.7425, 0.9582, 0.7374], ["Si", 0.5512, 0.8467, 0.2806], ["Si", 0.7564, 0.2083, 0.5291], ["Al", 0.8457, 0.8756, 0.803], ["O", 0.3256, 0.4891, 0.9393], ["O", 0.4072, 0.1768, 0.2523], ["Si", 0.471, 0.1697, 0.6989], ["Si", 0.6565, 0.3613, 0.6801], ["O", 0.7645, 0.6344, 0.1395], ["Al", 0.2787, 0.1459, 0.4895], ["Al", 0.8406, 0.9713, 0.0553], ["Si", 0.9437, 0.1341, 0.2359], ["O", 0.6965, 0.4135, 0.8031], ["O", 0.0777, 0.6473, 0.3942], ["O", 0.9602, 0.4947, 0.138], ["O", 0.7039, 0.0161, 0.0744], ["Al", 0.4266, 0.4183, 0.0287], ["O", 0.7494, 0.3002, 0.4288], ["O", 0.1541, 0.859, 0.6099], ["Si", 0.4241, 0.1565, 0.9526], ["Al", 0.0056, 0.3893, 0.2564], ["O", 0.5131, 0.9158, 0.1668], ["O", 0.3851, 0.1461, 0.5935], ["O", 0.5414, 0.5938, 0.7335], ["Al", 0.267, 0.9577, 0.9935], ["Al", 0.0366, 0.0099, 0.8872], ["O", 0.561, 0.9552, 0.3672], ["Al", 0.1004, 0.1531, 0.6591], ["Si", 0.2257, 0.522, 0.6811], ["O", 0.1742, 0.4704, 0.5592], ["Al", 0.4823, 0.287, 0.1972], ["O", 0.5574, 0.8307, 0.7784], ["O", 0.0489, 0.2783, 0.595], ["O", 0.1422, 0.4831, 0.2331], ["O", 0.2268, 0.2806, 0.4584], ["O", 0.0202, 0.2451, 0.2246], ["O", 0.6076, 0.8282, 0.0006], ["O", 0.0608, 0.1467, 0.9355], ["O", 0.5233, 0.4579, 0.9233], ["O", 0.286, 0.1238, 0.9621], ["Si", 0.4201, 0.8127, 0.83], ["Al", 0.6555, 0.6973, 0.7821], ["O", 0.3112, 0.585, 0.385], ["O", 0.6776, 0.7901, 0.2685], ["O", 0.5417, 0.0536, 0.7273], ["O", 0.4245, 0.1985, 0.8238], ["O", 0.6704, 0.6117, 0.9179], ["Si", 0.0347, 0.9064, 0.6506], ["O", 0.5069, 0.0561, 0.9945], ["Al", 0.1237, 0.9848, 0.4173], ["Al", 0.1716, 0.5354, 0.3831], ["O", 0.652, 0.1178, 0.5087], ["Al", 0.3267, 0.0589, 0.2433], ["O", 0.9552, 0.8283, 0.721], ["Al", 0.4291, 0.5462, 0.8245], ["O", 0.4107, 0.6852, 0.8721], ["O", 0.6047, 0.9069, 0.5711], ["O", 0.3509, 0.8381, 0.7111], ["O", 0.5043, 0.6287, 0.5043], ["Si", 0.0439, 0.7443, 0.3046], ["O", 0.9, 0.9605, 0.9185], ["O", 0.872, 0.1326, 0.5306], ["Si", 0.748, 0.2875, 0.2921], ["O", 0.3288, 0.7745, 0.5003], ["O", 0.8317, 0.393, 0.2524], ["O", 0.4403, 0.4273, 0.1717], ["O", 0.942, 0.0419, 0.1374], ["Si", 0.8945, 0.0213, 0.4556], ["O", 0.9028, 0.7553, 0.2983], ["O", 0.1909, 0.201, 0.7677], ["Al", 0.7236, 0.7355, 0.9982], ["O", 0.2778, 0.9756, 0.1375], ["O", 0.1807, 0.3319, 0.9548], ["Si", 0.6606, 0.4727, 0.9196], ["O", 0.7772, 0.9573, 0.4257], ["O", 0.9829, 0.9367, 0.5213], ["O", 0.6364, 0.4608, 0.5864], ["Si", 0.5831, 0.9532, 0.0548], ["O", 0.2574, 0.0464, 0.3716], ["O", 0.1482, 0.4918, 0.79], ["Si", 0.1908, 0.465, 0.9197], ["O", 0.2217, 0.6577, 0.6608]]}, "run_times": ["r²SCAN and HSE06 on the channel's crystal in our DFT code (8 atoms): 8 s on 16 vCPUs (Intel Xeon).", "melt, quench and vibrations of the glass with PET-MAD, 6 runs (112 atoms): 2,626 to 3,510 s each on 4 vCPUs (AMD EPYC).", "r²SCAN relaxation of the glass in our DFT code, 6 runs (112 atoms): 91 to 248 s each on 16 vCPUs (AMD EPYC, Intel Xeon).", "levels of the glass in our DFT code, once with HSE06 and twice with dielectric-dependent PBE0, 6 runs (112 atoms): 170 to 353 s each on 16 vCPUs (AMD EPYC, Intel Xeon).", "melt and quench of the insulator on the channel with PET-MAD, 10 runs (292 atoms): 767 to 2,076 s each on 16 vCPUs (AMD EPYC, Intel Xeon).", "r²SCAN relaxation of the stack in our DFT code, 10 runs (388 atoms): 152 to 309 s each on 16 vCPUs (AMD EPYC)."]}